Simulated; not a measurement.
{"formula": "Mo2N", "space_group": "P6_3/mmc", "property": "surface energy and work function", "of": {"face": "(1 0 -1 1)", "termination": "N, with Mo at 0.47 Å beneath it as cut"}, "method": {"name": "r²SCAN on a slab", "program": "dft", "known_error": "In our r²SCAN tests, work functions were 0.2 eV too low on average and up to 0.7 (37 faces of 16 crystals), and five elements' mean surface energies within 21% of measurement; compounds' are untested."}, "notes": ["The surface stress is rough: in our test on one face of a metal, it went from 0.8 to 1.9 N/m with the mesh and the thickness.", "The cut breaks 36.7 Mo–Mo (2.83 to 2.86 Å) and 13.3 Mo–N (2.16 Å) bonds per nm², for the two new faces together.", "The slab is bare and stoichiometric. A learned potential (PET-OMat) chose its cut and starting positions, from which r²SCAN relaxed it. A reconstruction may have been missed, and no other thickness was tried."], "values": {"surface_energy_J_per_m2": 2.94, "work_function_eV": 4.45, "tensile_surface_stress_averaged_over_directions_N_per_m": 3.2, "outer_atoms_move_out_from_slab_middle_A": {"N": -0.21}}, "measured": ["Measured on Mo2N (phase not stated): work function 5.33 eV."], "structure": {"cell": {"a": 2.856, "c": 10.208}, "sites": [["Mo", "4f", "1/3", "2/3", 0.6128], ["N", "2c", "1/3", "2/3", 0.25]], "relaxed_in": "r²SCAN", "starting_structure": "a guess, made by putting other elements into another crystal's structure, and relaxing or resizing it with learned potentials", "slab": {"atoms": 30, "thickness_A": 12.0, "surface_cell": {"a": 2.86, "b": 10.6, "gamma": 82.3}}}, "ground_state": {"method": "r²SCAN", "program": "dft", "energy_above_hull_meV_per_atom": 19, "magnetic_order": "none"}, "run_times": {"this_property": ["The learned potential PET-OMat, first guess at the structure, which DFT may not use (6 atoms): 9 s on 4 vCPUs (Intel Xeon).", "The learned potential PET-OMat, screening and relaxations of candidate slabs, 3 runs (at most 112 atoms): from 40 s (1 face) to 3.4 min (13 faces) on 16 vCPUs (AMD EPYC), summing to 5.2 min.", "r²SCAN relaxation in a fixed cell, 3 runs (cell with vacuum): from 28 s (30 atoms, 52 k-points, 5 steps) to 54 s (30 atoms, 52 k-points, 7 steps) on 16 vCPUs (AMD EPYC), summing to 2.1 min.", "r²SCAN single point, 4 runs: from 12 s (12 atoms, 1,463 k-points) to 45 s (30 atoms, 114 k-points, cell with vacuum) on 16 vCPUs (AMD EPYC), summing to 2.2 min.", "r²SCAN single point, 2 runs (6 atoms, 3,078 k-points): 52 to 72 s each on 4 vCPUs (AMD EPYC).", "Together these used 2.7 vCPU-hours.", "These runs were for 3 cuts of its faces together."]}}